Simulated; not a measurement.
{"property": "binding energies and charge levels of a defect pair", "host": "monoclinic ZrO₂", "formula": "ZrO2", "space_group": "P2_1/c", "defect": "Ti on a site of Zr next to a vacancy of O", "symbol": "Ti_Zr–v_O", "method": "The defects' values and the gaps are calculated by DFT, and not measured. The main ones are the hybrid HSE06's, with PBE0's and r²SCAN's beside them where those were obtained. The program is the DFT code, a plane-wave PAW code, at 420 eV, with one mean-value k-point in each supercell. In every functional the cell is held at r²SCAN's lattice, and the host's sites and the distances between them are r²SCAN's. At each charge r²SCAN relaxed many starts in the small cell (sites, bonds made or broken, spins and random moves), and the best of those in the main cell. HSE06 then relaxed the best few at the charges that might be stable, with further starts where a carrier might settle on one atom. PBE0, whose gap is wider, relaxed HSE06's lowest states again. Charged cells have Kumagai and Oba's correction (Phys. Rev. B 89, 195205), by our own code, with the static permittivity. Band edges are the perfect crystal's in the same functional, a hybrid's from a coarse mesh plus r²SCAN's change to a fine one, and they aren't shifted to the measured gap. A hybrid's band edges have the atoms where its own relaxed perfect supercell has them. As a check of the size, r²SCAN's lowest structures were relaxed again in the large cell. There is no spin–orbit coupling, dispersion term or vibrational energy. Each run's spin is collinear and fixed. Open shells with no net spin were tried only on dangling bonds in a covalent crystal, or where some moments had turned over by themselves. Holes on separate anions were mostly tried only with parallel spins, so their net spin is undecided.", "known_error": "Against 60 measured levels of pairs, most of them in Si and none a deep one in an oxide, this method's HSE06 missed by 0.09 eV on average and by at most 0.42, so close levels or spins may be in the wrong order, and 14 of the 60 came out metastable or at or beyond a band's edge. Against 18 measured binding energies HSE06 missed by 0.21 eV on average and by at most 0.74, nearly always binding too strongly. Other functionals' values weren't checked against measurements. Levels in wide-gap oxides and nitrides are probably less sure, since they move with the share of exact exchange. The large cell moved about 95% of r²SCAN's levels and bindings by 0.09 eV or less, though it tends to move a layered host's further. Searching 61 defects again, with three times the random moves, found a lower state in HSE06 for 5 of them, by 0.2 to 0.5 eV, and at 7 of 183 stable charges.", "definitions": "The two parts are nearest neighbours of their kinds of site, and an interstitial lies beside its partner or on an atom beside it. A binding energy is the separate parts' energy less the pair's, so it's positive where they attract. At a fixed charge the parts share it in the cheapest way that their counted states allow, which may leave a hole (h⁺) or an electron (e⁻) to the crystal. At a given Fermi level each has its own stable charge, and electrons come and go at that level. A neutral defect is the lowest of its neutral state and its charged ones with their carriers given to the crystal, at the band's edge or self-trapped. Each charge has the lowest sites, shape and spin that were found for it, so a level may join states on unlike sites. Levels are thermodynamic. Stable charges, structures and unlabelled values are HSE06's. A level at or just beyond an edge is of a localised state, and may lie inside the real gap, above all where HSE06's is too narrow. Another functional's values are for the same charges, from its own valence band, and may lie outside its own gap. They're left out where no such state was obtained in it, or its lowest isn't counted. A state isn't counted if a carrier has over 30% of its weight spread on the far half of the atoms, so shallow, hydrogen-like levels are missing, and such a donor or acceptor shows as charged across the gap. Nor is one in which the host breaks down at an extreme charge, by joining its anions with more holes than the parts bring or by further atoms leaving their sites, though most that have a milder charge's shape do count, as do most pairs with v_O at +2. Such states weren't searched in full. A state's energy is its cell's less the perfect cell's, with its electrons exchanged at the valence band's top and no reservoir for its atoms. Its nearest atoms are in Å from its middle. An atom's moment is the spin in its share of the cell, which can be a neighbour's dangling bond's. A small v is a vacancy.", "notes_with_values_in_HSE06_unless_they_name_another_method": ["Some of these results are doubtful; see the notes after them."], "band_gap_eV": {"HSE06": 5.29, "PBE0": 6.04, "r2SCAN": 4.16}, "binding_energies": {"at_fixed_charge": [{"reaction": "Ti_Zr(+1) + v_O(+2) → Ti_Zr–v_O(+3)", "binding_eV": {"HSE06": 0.35, "PBE0": 0.35, "r2SCAN": 0.37}}, {"reaction": "Ti_Zr(0) + v_O(+2) → Ti_Zr–v_O(+2)", "binding_eV": {"HSE06": 0.51, "PBE0": 0.51, "r2SCAN": 0.49, "r2SCAN_in_the_large_cell": 0.49}}, {"reaction": "Ti_Zr(0) + v_O(+1) → Ti_Zr–v_O(+1)", "binding_eV": {"HSE06": 0.99, "PBE0": 1.0, "r2SCAN": 0.68, "r2SCAN_in_the_large_cell": 0.67}}, {"reaction": "Ti_Zr(-1) + v_O(+1) → Ti_Zr–v_O(0)", "binding_eV": {"HSE06": 0.53, "PBE0": 0.53, "r2SCAN": 0.66, "r2SCAN_in_the_large_cell": 0.66}}, {"reaction": "Ti_Zr(-1) + v_O(0) → Ti_Zr–v_O(-1)", "binding_eV": {"HSE06": 0.14, "PBE0": 0.14, "r2SCAN": 0.26, "r2SCAN_in_the_large_cell": 0.26}}], "by_fermi_level_in_HSE06": [{"fermi_level": "the host's own trapped hole's", "reaction": "Ti_Zr(+2) + v_O(+2) + e⁻ → Ti_Zr–v_O(+3)", "binding_eV": {"HSE06": 0.3}}, {"fermi_level": "mid-gap", "reaction": "Ti_Zr(0) + v_O(+2) → Ti_Zr–v_O(+2)", "binding_eV": {"HSE06": 0.51}}, {"fermi_level": "the conduction band's bottom", "reaction": "Ti_Zr(-2) + v_O(-1) → Ti_Zr–v_O(-1) + 2 e⁻", "binding_eV": {"HSE06": -0.29}}], "between_neutral_defects_in_HSE06": {"binding_eV": {"HSE06": 0.85}, "with_their_carriers_in_the_crystal": []}, "further_apart_in_r2SCAN": {"charge": 2, "about": "Some pairings beyond nearest neighbours, on the nearest pair's kinds of site, each relaxed once at its spin, with no search. A negative energy means that it's bound more strongly.", "pairings": [{"sites_apart_Å": 3.61, "energy_above_the_nearest_pair_eV": {"r2SCAN": 0.46}}, {"sites_apart_Å": 3.75, "energy_above_the_nearest_pair_eV": {"r2SCAN": 0.5}}, {"sites_apart_Å": 3.96, "energy_above_the_nearest_pair_eV": {"r2SCAN": 0.52}}, {"sites_apart_Å": 4.31, "energy_above_the_nearest_pair_eV": {"r2SCAN": 0.38}}, {"sites_apart_Å": 4.57, "energy_above_the_nearest_pair_eV": {"r2SCAN": 0.44}}, {"sites_apart_Å": 4.81, "energy_above_the_nearest_pair_eV": {"r2SCAN": 0.49}}, {"sites_apart_Å": 4.91, "energy_above_the_nearest_pair_eV": {"r2SCAN": 0.39}}, {"sites_apart_Å": 5.02, "energy_above_the_nearest_pair_eV": {"r2SCAN": 0.44}}]}}, "stable_charges_in_HSE06": [3, 2, 1, 0, -1], "charge_transition_levels": [{"transition": "(+3/+2)", "above_valence_band_eV": {"HSE06": 0.27, "PBE0": 0.64, "r2SCAN": -0.35, "r2SCAN_in_the_large_cell": -0.36}, "below_conduction_band_in_HSE06_eV": 5.02}, {"transition": "(+2/+1)", "above_valence_band_eV": {"HSE06": 3.21, "PBE0": 3.59, "r2SCAN": 2.67, "r2SCAN_in_the_large_cell": 2.67}, "below_conduction_band_in_HSE06_eV": 2.08}, {"transition": "(+1/0)", "above_valence_band_eV": {"HSE06": 4.21, "PBE0": 4.59, "r2SCAN": 3.37, "r2SCAN_in_the_large_cell": 3.36}, "below_conduction_band_in_HSE06_eV": 1.08}, {"transition": "(0/-1)", "above_valence_band_eV": {"HSE06": 4.45, "PBE0": 4.84, "r2SCAN": 3.73, "r2SCAN_in_the_large_cell": 3.73}, "below_conduction_band_in_HSE06_eV": 0.84}], "parts_alone": {"Ti_Zr": {"stable_charges_in_HSE06": [2, 1, 0, -1, -2], "charge_transition_levels": [{"transition": "(+2/+1)", "above_valence_band_eV": {"HSE06": 0.26, "PBE0": 0.64}, "below_conduction_band_in_HSE06_eV": 5.03}, {"transition": "(+1/0)", "above_valence_band_eV": {"HSE06": 0.42, "PBE0": 0.81, "r2SCAN": -0.24}, "below_conduction_band_in_HSE06_eV": 4.86}, {"transition": "(0/-1)", "above_valence_band_eV": {"HSE06": 3.74, "PBE0": 4.12, "r2SCAN": 3.35, "r2SCAN_in_the_large_cell": 3.35}, "below_conduction_band_in_HSE06_eV": 1.55}, {"transition": "(-1/-2)", "above_valence_band_eV": {"HSE06": 5.14, "PBE0": 5.54, "r2SCAN": 4.25, "r2SCAN_in_the_large_cell": 4.25}, "below_conduction_band_in_HSE06_eV": 0.15}]}, "v_O": {"stable_charges_in_HSE06": [2, 1, 0, -1], "charge_transition_levels": [{"transition": "(+2/+1)", "above_valence_band_eV": {"HSE06": 3.69, "PBE0": 4.07, "r2SCAN": 2.86, "r2SCAN_in_the_large_cell": 2.86}, "below_conduction_band_in_HSE06_eV": 1.6}, {"transition": "(+1/0)", "above_valence_band_eV": {"HSE06": 4.06, "PBE0": 4.44, "r2SCAN": 3.33, "r2SCAN_in_the_large_cell": 3.33}, "below_conduction_band_in_HSE06_eV": 1.23}, {"transition": "(0/-1)", "above_valence_band_eV": {"HSE06": 5.0, "PBE0": 5.41, "r2SCAN": 4.14, "r2SCAN_in_the_large_cell": 4.15}, "below_conduction_band_in_HSE06_eV": 0.28}], "levels_at_or_just_beyond_an_edge_in_HSE06": [{"transition": "(-1/-2)", "above_valence_band_eV": {"HSE06": 5.31, "PBE0": 5.72, "r2SCAN": 4.4, "r2SCAN_in_the_large_cell": 4.41}, "below_conduction_band_in_HSE06_eV": -0.03, "below_conduction_band_in_PBE0_eV": 0.32}]}}, "states": [{"method": "HSE06", "charge": 3, "stable_for_fermi_levels_eV": [0.0, 0.27], "net_spin_μB": 1, "structure": "One Ti lies 0.37 Å from a 7-fold site of Zr, with 6 O at 1.89 to 2.12 Å. A 3-fold site of O is empty, 2.42 Å from the Ti. Its largest moments, in μB, are 0.50 on O and 0.48 on O.", "energy_eV": {"HSE06": 2251.213}, "of_which_Kumagai_Oba_correction_eV": 0.314, "nearest_atoms": ["Ti 1.04 -0.59 0.17", "O 2.27 -1.63 -0.82", "O -0.49 -1.64 0.66", "O 1.37 0.86 1.44", "O -0.12 -1.05 -1.39", "O 1.83 -1.58 1.72", "O 1.75 0.96 -1.08", "O -3.04 1.05 -0.99", "Zr -2.36 2.29 0.65", "Zr -1.88 -0.13 -2.21", "O -1.41 1.32 2.26", "O -0.59 1.34 -2.76", "O -0.51 3.12 0.76", "O -2.89 -1.62 -0.89"]}, {"method": "HSE06", "charge": 2, "stable_for_fermi_levels_eV": [0.27, 3.21], "net_spin_μB": 0, "structure": "One Ti lies 0.33 Å from a 7-fold site of Zr, with 6 O at 1.87 to 2.34 Å. A 3-fold site of O is empty, 2.39 Å from the Ti.", "energy_eV": {"HSE06": 2251.479}, "of_which_Kumagai_Oba_correction_eV": 0.064, "nearest_atoms": ["Ti 0.99 -0.65 0.18", "O -0.38 -1.74 0.84", "O 2.30 -1.58 -0.80", "O 1.39 0.87 1.39", "O 1.93 -1.55 1.73", "O 0.00 -0.98 -1.55", "O -2.93 1.08 -0.99", "Zr -2.30 2.34 0.63", "Zr -1.73 -0.11 -2.22", "O 1.85 1.08 -1.13", "O -1.36 1.36 2.24", "O -0.46 3.17 0.74", "O -0.55 1.46 -2.79", "O -2.80 -1.57 -0.89"], "next_state_found": {"method": "HSE06", "higher_by_eV": {"HSE06": 0.04}, "net_spin_μB": 0, "structure": "One Ti lies on a 7-fold site of Zr, with 6 O at 1.85 to 2.45 Å. A 3-fold site of O is empty, 2.32 Å from the Ti."}}, {"method": "HSE06", "charge": 1, "stable_for_fermi_levels_eV": [3.21, 4.21], "net_spin_μB": 1, "structure": "One Ti lies on a 7-fold site of Zr, with 6 O at 1.95 to 2.33 Å. A 3-fold site of O is empty, 2.31 Å from the Ti. Its largest moments, in μB, are 0.87 on Ti.", "energy_eV": {"HSE06": 2254.687}, "of_which_Kumagai_Oba_correction_eV": -0.046, "nearest_atoms": ["Ti 0.96 -0.62 0.18", "O -0.40 -1.86 0.84", "O 2.36 -1.61 -0.87", "O 1.46 0.94 1.47", "O 0.00 -1.07 -1.65", "O 1.96 -1.57 1.78", "O -2.91 1.06 -0.98", "Zr -2.26 2.30 0.64", "Zr -1.69 -0.14 -2.20", "O 1.88 1.08 -1.11", "O -1.32 1.34 2.26", "O -0.42 3.15 0.75", "O -0.52 1.45 -2.77", "O -2.78 -1.60 -0.88"], "next_state_found": {"method": "HSE06", "higher_by_eV": {"HSE06": 0.11}, "net_spin_μB": 1, "structure": "One Ti lies on a 7-fold site of Zr, with 6 O at 1.95 to 2.21 Å. A 3-fold site of O is empty, 2.31 Å from the Ti. Its largest moments, in μB, are 0.91 on Ti."}}, {"method": "HSE06", "charge": 0, "stable_for_fermi_levels_eV": [4.21, 4.45], "net_spin_μB": 2, "structure": "One Ti lies on a 7-fold site of Zr, with 6 O at 2.04 to 2.28 Å. A 3-fold site of O is empty, 2.14 Å from the Ti. Its largest moments, in μB, are 1.24 on Ti, 0.20 on Zr and 0.15 on Zr.", "energy_eV": {"HSE06": 2258.893}, "of_which_Kumagai_Oba_correction_eV": 0, "nearest_atoms": ["Ti 0.89 -0.57 0.13", "O 0.10 -1.12 -1.67", "O -0.37 -1.97 0.92", "O 2.44 -1.66 -0.86", "O 1.50 0.94 1.55", "Zr -2.15 2.19 0.63", "Zr -1.63 -0.14 -2.10", "O 2.00 -1.59 1.81", "O 1.96 1.05 -1.08", "O -3.01 1.05 -1.00", "O -1.28 1.34 2.37", "O -0.47 1.42 -2.72", "O -0.36 3.14 0.82", "O -2.73 -1.63 -0.82"], "next_state_found": {"method": "HSE06", "higher_by_eV": {"HSE06": 0.11}, "net_spin_μB": 2, "structure": "One Ti lies on a 7-fold site of Zr, with 6 O at 2.00 to 2.35 Å. A 3-fold site of O is empty, 2.16 Å from the Ti. Its largest moments, in μB, are 1.17 on Ti, 0.27 on Zr and 0.16 on Zr."}}, {"method": "HSE06", "charge": -1, "stable_for_fermi_levels_eV": [4.45, 5.29], "net_spin_μB": 1, "structure": "One Ti lies on a 7-fold site of Zr, with 6 O at 2.04 to 2.40 Å. A 3-fold site of O is empty, 1.97 Å from the Ti. Its largest moments, in μB, are 1.08 on Ti and -0.11 on Zr.", "energy_eV": {"HSE06": 2263.341}, "of_which_Kumagai_Oba_correction_eV": 0.197, "nearest_atoms": ["Ti 0.57 0.73 -0.35", "O -1.13 1.84 -0.61", "Zr -2.29 -1.82 0.07", "O -0.19 0.05 -2.14", "Zr 0.18 -1.36 2.25", "O 1.68 -0.25 1.26", "O 2.22 -0.33 -1.37", "O 1.30 2.28 1.06", "O 1.76 2.40 -1.61", "O -1.53 -2.47 1.93", "O -1.09 -3.29 -0.68", "O -1.02 0.12 3.00", "O -2.99 -0.34 -1.32", "O 1.29 -2.96 1.04"], "next_state_found": {"method": "HSE06", "higher_by_eV": {"HSE06": 0.09}, "net_spin_μB": 1, "structure": "One Ti lies on a 7-fold site of Zr, with 6 O at 2.00 to 2.32 Å. A 4-fold site of O is empty, 2.28 Å from the Ti. Its largest moments, in μB, are 0.92 on Ti."}}, {"method": "HSE06", "charge": -2, "stable_for_fermi_levels_eV": null, "net_spin_μB": 0, "structure": "One Ti lies on a 7-fold site of Zr, with 6 O at 1.97 to 2.40 Å. A 4-fold site of O is empty, 1.93 Å from the Ti.", "energy_eV": {"HSE06": 2269.0}, "of_which_Kumagai_Oba_correction_eV": 0.54}, {"method": "HSE06", "charge": -3, "stable_for_fermi_levels_eV": null, "net_spin_μB": 1, "structure": "One Ti lies on a 7-fold site of Zr, with 6 O at 2.11 to 2.37 Å. A 3-fold site of O is empty, 2.07 Å from the Ti. Its largest moments, in μB, are 1.64 on Ti and -0.42 on Zr. With opposed moments it may be a broken-symmetry stand-in, in which case the true spin state and the gaps to other spins may differ.", "energy_eV": {"HSE06": 2273.925}, "of_which_Kumagai_Oba_correction_eV": 1.009}, {"method": "HSE06", "charge": -4, "stable_for_fermi_levels_eV": null, "net_spin_μB": 0, "structure": "One Ti lies 0.65 Å from a 7-fold site of Zr, with 4 O at 2.00 to 2.20 Å and 2 Zr at 2.70 to 2.80 Å. A 3-fold site of O is empty, 1.52 Å from the Ti.", "energy_eV": {"HSE06": 2279.976}, "of_which_Kumagai_Oba_correction_eV": 1.627}], "search": {"charges_tried": [-4, -3, -2, -1, 0, 1, 2, 3, 4], "r2SCAN_relaxations_in_the_small_cell": 493, "r2SCAN_relaxations_in_the_main_cell": 49, "HSE06_relaxations": 29}, "host_crystal": {"lattice": "relaxed in r²SCAN", "primitive_cell_Å": ["5.1540 0.0000 -0.0098", "0.0000 5.2256 0.0000", "-0.8618 0.0000 5.2606"], "atoms_Å": ["Zr 0.9036 0.2201 1.5249", "Zr 3.3885 5.0055 3.7259", "Zr 3.8195 2.8328 1.0956", "Zr 0.4727 2.3927 4.1552", "O -0.1904 3.8812 2.7459", "O 4.4826 1.3444 2.5049", "O 4.0516 1.2684 5.1352", "O 0.2405 3.9572 0.1156", "O 1.6574 0.8734 3.4432", "O 2.6348 4.3522 1.8076", "O 2.2039 3.4861 4.4379", "O 2.0883 1.7394 0.8129"], "static_permittivity_in_r2SCAN_xx_yy_zz": [22.5, 21.0, 16.8], "supercells": {"small": {"atoms": 72, "nearest_image_Å": 9.6}, "main": {"atoms": 144, "nearest_image_Å": 12.5, "matrix": [[-1, -2, -1], [1, -2, 1], [-2, 1, 1]], "k_point": [0.23, -0.23, 0.208]}, "large": {"atoms": 288, "nearest_image_Å": 16}}}, "notes_on_the_results": {"notes_with_values_in_HSE06_unless_they_name_another_method": ["The perfect crystal may itself gain by joining two O atoms where the Fermi level is near the valence band, so values there may be those of a metastable host.", "Ti_Zr–v_O(+4) has a state in which atoms of the host have joined or left their sites to take the further holes, which isn't counted. It would lie under the less positive charges for a Fermi level below 0.67 eV.", "Ti_Zr(+2) has a state in which atoms of the host have joined or left their sites to take the further holes, which isn't counted. It would lie under the less positive charges for a Fermi level below 0.86 eV. The state that is given lies 1.04 eV above it.", "Ti_Zr(+3) has a state in which atoms of the host have joined or left their sites to take the further holes, which isn't counted. It would lie under the less positive charges for a Fermi level below 0.66 eV.", "In HSE06 the host traps a hole by itself, 0.21 eV from the band's edge, so a further one that a defect holds no more than 0.05 eV deeper isn't counted."]}, "run_times": ["search of many r²SCAN relaxations, four at a time, in the small cell, 13 runs (71 to 72 atoms): 690 to 1,636 s each on 16 vCPUs (AMD EPYC).", "r²SCAN relaxation, in the main cell, 58 runs: 39 to 796 s each on 8 vCPUs (AMD EPYC, Intel Xeon).", "HSE06 band edges, in the primitive cell (12 atoms): 15 s on 32 vCPUs (AMD EPYC).", "r²SCAN band edges, in the primitive cell, 2 runs (12 atoms): 4 to 33 s each on 32 vCPUs (AMD EPYC).", "HSE06 relaxation, in the main cell, 30 runs: 7 to 30 s each on one H100.", "r²SCAN relaxation, in the large cell, 7 runs: 4 to 11 s each on one H100.", "PBE0 relaxation, in the main cell, 7 runs: 6 to 16 s each on one H100.", "PBE0 band edges, in the primitive cell (12 atoms): 13 s on 32 vCPUs (AMD EPYC).", "HSE06 band edges, in the primitive cell (12 atoms): 33 s on 16 vCPUs (Intel Xeon).", "PBE0 band edges, in the primitive cell (12 atoms): 25 s on 16 vCPUs (Intel Xeon)."]}